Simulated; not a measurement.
{"material": "amorphous Si₅₅La₂₅Ti₂₀ oxide", "nominal_atomic_percent": {"La": 8.7, "O": 65.22, "Si": 19.13, "Ti": 6.96}, "how_its_cells_were_made": "The learned potential PET-MAD-S 1.6 cooled 6 melts of about 100 atoms (starting temperature 3600 to 4200 K) at 79 to 93 K/ps, with its pressure corrected to DFT's, to 45% of their starting temperature, and then to 300 K in a few ps. VASP, in r²SCAN+rVV10 without spin, then relaxed each glass's atoms and volume at 0 K. Springs kept the hot anions from pairing. So fast a quench leaves more disorder than a real glass has, and the composition may really crystallise or unmix.", "cells": 6, "density": {"method": "The volume that VASP's r²SCAN+rVV10 gave after the learned potential's quench.", "known_error": "It was 4% from the measured density (root mean square) in 45 oxide glasses and dense films.", "g_per_cm3": 3.7}, "thermal_conductivity": {"method": "Calculated by the harmonic theory of Allen and Feldman, in r²SCAN+rVV10 without spin, by our plane-wave PAW DFT code. That relaxed each cell's atoms again at its volume, to 0.003 eV/Å, and found its force constants by perturbation theory, at 500 eV and Γ. They were interpolated to 4×4×4 wavevectors, with the long-ranged forces of the Born charges. A mode's diffusivity sums its couplings to the others by the heat flux, and we gave that sum's delta function a Gaussian's standard deviation of 1.2 to 1.3 meV, which is four spacings of the lower half of the modes. The modes have Bose–Einstein statistics, and the structure is frozen at every temperature. Anharmonicity, the long free paths of sound waves, any electrons' heat and a film's interfaces are left out.", "known_error": "It usually reads low, and it failed its check on films. For about 55 bulk oxide glasses at room temperature, it gave a median 0.8 of the measured value, and 0.65 to 1.1 for eight in ten. About a quarter of those were measured as diffusivities, which we multiplied by our own heat capacities. For 19 oxide and nitride films the median was 0.8 too, but that range was 0.5 to 1.6, and it predicted the changes between one laboratory's films no better than assuming none. In–Zn and In–Ga–Zn oxides read 0.45 to 0.75, and no oxide of Hf or Zr could be checked. Other temperatures are nearly unchecked, and the cold values can be much lower still, as Si₃N₄'s was at 100 K.", "numerical_tests": "In tests on three to fourteen oxide cells each, other k-points, a higher cutoff or HSE06 moved the value at 300 K by under 2%. Twice the atoms moved Al₂O₃'s by 2%, and SiO₂'s by −1 ± 8%. VASP's force constants, with our own sum, agreed within 3% in two cells.", "cautions": ["Some of these results are doubtful; see the notes after them."], "at_300_k_w_per_m_k": 0.698, "its_standard_error_over_the_cells": 0.02, "by_cell_at_300_k_w_per_m_k": {"1": 0.663, "2": 0.663, "3": 0.686, "4": 0.798, "5": 0.661, "6": 0.718}, "thermal_diffusivity_at_300_k_mm2_per_s": 0.352, "by_temperature_w_per_m_k": {"100 K": 0.37, "150 K": 0.497, "200 K": 0.586, "250 K": 0.65, "300 K": 0.698, "400 K": 0.764, "500 K": 0.805, "600 K": 0.831}, "notes_on_the_results": {"cautions": ["In cell 3, some interpolated modes away from Γ are imaginary, and are left out."]}}, "minimum_thermal_conductivity": {"method": "Cahill and Pohl's formula, for comparison, with the speeds of sound from Voigt's averages of VASP's r²SCAN+rVV10 elastic constants. For those a learned potential proposed how the ions follow a strain.", "known_error": "For about 75 oxides and nitrides, the value at 300 K was a median 1.0 times the measured one, and 0.7 to 1.6 for eight in ten. Such cells' Young's moduli average about a fifth under the measured ones, so the speeds are probably a tenth low.", "longitudinal_and_transverse_speeds_km_per_s": [4.97, 2.77], "at_300_k_w_per_m_k": 0.91, "at_high_temperature_w_per_m_k": 1.0}, "thermodynamics": {"method": "Our harmonic sums over the same r²SCAN+rVV10 modes of our DFT code, at constant volume.", "known_error": "They weren't checked against measurements. They leave out anharmonicity, expansion, the glass transition and the configurational entropy.", "heat_capacity_j_per_g_k": {"100 K": 0.22, "150 K": 0.328, "200 K": 0.413, "250 K": 0.481, "300 K": 0.536, "400 K": 0.616, "500 K": 0.667, "600 K": 0.701}, "vibrational_entropy_at_300_k_j_per_k_and_mole_of_atoms": 17.6, "zero_point_energy_mev_per_atom": 86.5}, "vibrations": {"method": "Our sums over the same harmonic r²SCAN+rVV10 modes and Allen–Feldman diffusivities of our DFT code, with the cells pooled. A participation ratio is 1 where all atoms share a mode's energy equally.", "known_error": "They weren't checked against measurements. In four cells of various glasses, VASP's wavenumbers agreed within about 5 cm⁻¹ (root mean square). So small a cell describes the lowest band poorly, and overstates a localised mode's participation ratio.", "columns": ["per cent of the modes", "their mean diffusivity in mm²/s", "per cent of the conductivity at 300 K", "their mean participation ratio at Γ", "per cent of the infrared intensity at Γ, by the Born charges of every cell"], "by_wavenumber_per_cm": {"0 to 100": [8.9, 0.611, 22.9, 0.23, 0.7], "100 to 200": [15.6, 0.432, 27.4, 0.39, 3.9], "200 to 300": [14.0, 0.334, 17.6, 0.43, 4.6], "300 to 400": [13.1, 0.302, 13.4, 0.4, 8.9], "400 to 500": [11.7, 0.27, 9.3, 0.4, 10.5], "500 to 600": [6.8, 0.209, 3.6, 0.31, 6.5], "600 to 700": [4.7, 0.147, 1.4, 0.21, 7.0], "700 to 800": [5.0, 0.152, 1.2, 0.19, 8.0], "800 to 900": [5.0, 0.12, 0.7, 0.13, 13.0], "900 to 1000": [7.2, 0.194, 1.3, 0.18, 19.6], "1000 to 1100": [5.9, 0.245, 1.0, 0.17, 12.6], "1100 to 1200": [2.0, 0.165, 0.2, 0.06, 4.3], "1200 to 1300": [0.2, 0.028, 0.0, 0.02, 0.5]}}, "dielectric_response": {"method": "Perturbation theory in r²SCAN+rVV10 by our DFT code, on a shifted 2×2×2 mesh, with the ions' part from the harmonic modes at Γ. One soft mode can dominate that part in a cell, so these are medians over every cell.", "known_error": "These weren't themselves checked against measurements. In 356 oxide cells both constants were a median 2% above those of a method in VASP, whose static constant erred by about 25% against measured oxides. That one was 1.6 to 1.8 times too high for five of nine films with much La or Zr, and only 0.4 to 0.6 of the four highest measured constants, those of Nb₂O₅, SrTa₂O₆, LaLuO₃ and a bismuth borate.", "electronic_dielectric_constant": 3.15, "static_dielectric_constant": 10.6, "mean_born_charges_e": {"La": 4.03, "O": -1.97, "Si": 3.39, "Ti": 4.14}}, "run_times": ["r²SCAN+rVV10 relaxation, perturbation theory with a field and Allen–Feldman sums in our DFT code, 6 runs (98 to 103 atoms): 464 to 583 s each on 16 vCPUs (AMD EPYC)."]}